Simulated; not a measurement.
{"formula": "RbZn2(BO3)Br2", "space_group": "R32", "property": "electric field gradients and quadrupole couplings", "method": {"name": "r²SCAN", "program": "dft", "known_error": "In our tests on 74 crystals, 83 quadrupole couplings of various elements lay typically 10% from the measured ones, and within 25% four times in five, though small ones can be far off."}, "notes": ["The gradients are for atoms at rest. Vzz is the tensor's principal value of largest size. A coupling is the size of eQVzz/h, for the isotope's tabulated quadrupole moment Q (Stone, IAEA, INDC(NDS)-0833, 2021).", "The remaining notes are on the crystal's structure and ground state.", "The gap in r²SCAN is typically 20 to 30% too narrow, by our tests."], "caution": "Some of these results are doubtful; see the notes after them.", "values": {"sites": {"Rb": {"Vzz_1e21_V_per_m2": -0.162, "asymmetry": 0.0, "isotope": "87Rb", "quadrupole_coupling_size_MHz": 0.523, "highest_NQR_line_MHz": 0.261}, "Zn": {"Vzz_1e21_V_per_m2": 1.94, "asymmetry": 0.0, "isotope": "67Zn", "quadrupole_coupling_size_MHz": 5.72, "highest_NQR_line_MHz": 1.72}, "B": {"Vzz_1e21_V_per_m2": 2.54, "asymmetry": 0.0, "isotope": "11B", "quadrupole_coupling_size_MHz": 2.5, "highest_NQR_line_MHz": 1.25}, "O": {"Vzz_1e21_V_per_m2": -6.32, "asymmetry": 0.91, "isotope": "17O", "quadrupole_coupling_size_MHz": 3.91, "highest_NQR_line_MHz": 1.05}, "Br": {"Vzz_1e21_V_per_m2": 20.8, "asymmetry": 0.0, "Vzz_axis": "along c (towards a neighbouring Zn)", "isotope": "79Br", "quadrupole_coupling_size_MHz": 155, "highest_NQR_line_MHz": 77.7}}}, "structure": {"cell": {"a": 4.986, "c": 29.466}, "sites": [["Rb", "3a", 0, 0, 0], ["Zn", "6c", 0, 0, 0.1902], ["B", "3b", 0, 0, 0.5], ["O", "9e", 0.2759, 0, 0.5], ["Br", "6c", 0, 0, 0.2717]], "relaxed_in": "r²SCAN", "starting_structure": "a calculated one from the Open Quantum Materials Database"}, "ground_state": {"method": "r²SCAN", "program": "dft", "energy_above_hull_meV_per_atom": 0, "magnetic_order": "none"}, "notes_on_the_results": {"notes": ["By Löwdin's projections, Br's p orbital along the axis of Vzz holds 1.81 electrons, and the two across it 1.96 each on average. These counts move charge from anions to cations, so they compare only between sites with like neighbours, and to about 0.03 electron. In our tests an imbalance of under 0.2 electron followed the gradient poorly.", "Where the asymmetry is near 1, Vzz's sign and axis say little."]}, "run_times": {"this_property": ["r²SCAN single point with electric field gradients (9 atoms, 242 k-points): 10 s on 4 vCPUs (AMD EPYC).", "r²SCAN single point (9 atoms, 242 k-points): 13 s on 4 vCPUs (AMD EPYC).", "Together these used 92 vCPU-seconds."]}}